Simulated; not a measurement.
{"formula": "SrF2", "space_group": "P-62m", "property": "refractive index and optical absorption", "method": {"name": "r²SCAN by independent particles, moved to HSE06's gap, without excitons, local fields, phonons or spin–orbit coupling", "program": "dft", "known_error": "In our tests on 54 crystals with direct gaps over 1.2 eV, it missed the refractive index measured below the gap by 3% on average, while Abbe numbers were about a quarter too high, and absorption near the edge was often only half the measured."}, "notes": ["The onsets rest on HSE06's gap, which is too narrow in such halides, and leave out excitons, which lower a real edge and so take back part of that error. In our tests on five, that gap lay from 1.5 eV under the measured edge of absorption to 0.3 above it.", "The remaining notes are on the crystal's structure and ground state.", "The gap of a halide in r²SCAN is typically 25 to 35% too narrow, by our tests."], "values": {"refractive_index_at_long_wavelengths": 1.51, "electronic_permittivity": 2.27, "refractive_index_at_589_nm": 1.51, "refractive_index_at_589_nm_by_polarisation": {"across c": 1.52, "along c": 1.51}, "birefringence_at_long_wavelengths": 0.008, "birefringence_at_589_nm": 0.009, "abbe_number": 110, "onset_of_direct_absorption_at_1_per_μm_eV": 9.07, "onset_above_band_gap_eV": 0.03, "onset_of_direct_absorption_at_10_per_μm_eV": 10.32, "direct_absorption_at_589_nm_per_μm": 0, "efficiency_of_an_ideal_solar_cell_0.5_μm_thick_by_direct_absorption_percent": 0.0}, "measured": ["Measured on SrF2 (Fm-3m): electronic permittivity 2.07 (on a single crystal).", "Measured on SrF2 (fluorite, Fm-3m): electronic permittivity 2.07.", "Measured on SrF2 (Fm-3m): electronic permittivity 2.08 (square of refractive index, labelled sodium D line).", "Measured on SrF2 (Fm-3m): refractive index 1.433 (at 1050 nm).", "Measured on SrF2 (Fm-3m): refractive index 1.442 (at 589 nm, 298 K).", "Measured on SrF2 (Fm-3m): refractive index 1.459 (at 300 nm).", "Measured on SrF2 (Fm-3m): refractive index 1.438 (single crystal, at 589 nm, undoped, refractometer).", "Measured on SrF2 (Fm-3m): refractive index 1.429 (at 2000 nm).", "Measured on SrF2 (Fm-3m): refractive index 1.413 (single crystal, at 5000 nm).", "Measured on SrF2 (Fm-3m): refractive index 1.438 (at 538 nm)."], "structure": {"cell": {"a": 6.384, "c": 3.709}, "sites": [["Sr", "1a", 0, 0, 0], ["Sr", "2d", "1/3", "2/3", 0.5], ["F", "3f", 0.4131, 0, 0], ["F", "3g", 0.7432, 0, 0.5]], "relaxed_in": "r²SCAN", "starting_structure": "a calculated one from the Open Quantum Materials Database"}, "ground_state": {"method": "r²SCAN", "program": "dft", "energy_above_hull_meV_per_atom": 33, "magnetic_order": "none"}, "notes_on_the_results": {"notes": ["Every transition is moved up by 1.34 eV, which makes the least direct gap 9.04 eV, as in HSE06. That is also its band gap.", "The transition across r²SCAN's least direct gap, at Γ, is allowed: its Kane energy 2|p|²/m is 3.65 eV, as a mean over polarisations (3.8 across c and 3.4 along c). That is summed over the 3 transitions within about 0.03 eV of the lowest.", "The polarisations' onsets lie close together: their spread, from where one reaches 1 per μm to where all do, is 0.02 eV.", "Up to 16 eV, the mean ε₂, smoothed by 0.1 eV, has peaks of 3.7 at 12.1 eV and 3.4 at 13.8 eV.", "The remaining notes are on the crystal's structure and ground state.", "The crystal lies 33 meV per atom above another structure of this formula, a measured one (COD 9009043) in space group Fm-3m."]}, "run_times": {"this_property": ["HSE06 single point with band energies (9 atoms, 45 k-points, bands at 4 k-points): 12 s on 16 vCPUs (AMD EPYC).", "r²SCAN single point with independent-particle optics (9 atoms, 200 k-points, 86 bands, k·p interpolation between the k-points): 50 s on 4 vCPUs (AMD EPYC).", "r²SCAN single point with independent-particle optics (9 atoms, 200 k-points, 1 k-point for the optics, 38 empty bands): 14 s on 4 vCPUs (AMD EPYC).", "Together these used 7.5 vCPU-minutes."]}}